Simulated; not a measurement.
{"material": "amorphous SiO₂/largely crystalline HfO₂ with an oxide layer of 50% Mo and 50% P", "family": "dipole layers between amorphous silica and largely crystalline hafnia", "design": {"dopant": "Mo", "codopant": "P", "share": 50}, "added_cations_1e14_per_cm2": {"Mo": 3.63, "P": 3.63}, "method": "Learned potentials made this structure. NEP89 quenched the two films, and PET-MAD relaxed them, and then, with every mass set to 25 u, melted the middle of the stack at 5000 K, held it at 3200 K for 4.5 ps, cooled it to 1400 K in 9 ps and then to 100 K, and relaxed it. r²SCAN at 500 eV (PAW, Γ point, dipole correction) then relaxed it for up to 12 steps, towards 0.12 eV/Å. Atoms tagged 0 stayed where the potentials put them, and those tagged 2 moved as one body. The undoped stacks' and crystalline oxides' values were calculated beforehand in the DFT code, with the same PAW files. A threshold shift is the vacuum step of a blank, which is the same stack with a layer of HfO₂, less this stack's. In trials with P alone, no chain of bonds joined the silica to the hafnia in 3 of 16 cells. The shift of such a cell is that of two separate faces with the oxide between them, and not of a bonded gate stack.", "check_against_measurements": "This method missed its check: for six elements, differences between mean shifts were 0.32 V off, where 0.25 was allowed and predicting no change gives 0.44. That supports a large change's direction, and not its size. The other quantities are unchecked. No measured shift was compared for Mo. No measured shift was compared for P.", "limits": "There is no silicon channel, gate metal or fixed charge, and the layer was put at the interface by hand. The potentials have no explicit long-range electrostatics. PET-MAD's energies favour large dipoles more than r²SCAN's do, so it probably exaggerates differences between layers. The slab's free faces can set its gap. The melt's height is fixed by an assumed volume for each oxide, which the added thickness mostly repeats.", "note": "This is one small glass. Its step scatters from glass to glass by 0.6 to 1.2 V, depending on the layer, so only the mean of many is a prediction. A state's shares are as the DFT code divides it among the atoms, and another division would give other shares.", "zero_of_the_shifts": "The blank only adds HfO₂ to HfO₂, which should shift nothing, yet its vacuum step lies 0.26 ± 0.05 V from that of the stack with no layer, for an unknown cause. So the zero of these shifts is unsure by about that much, and those from the blank were mostly more negative than the measured ones.", "threshold_shift_of_all_cells_V": {"mean": -0.335, "standard_error": 0.084, "cells": 124, "mean_from_the_stack_with_no_layer": -0.061}, "r2SCAN": {"vacuum_step_hafnia_less_silica_eV": 0.027, "slab_gap_eV": 2.477, "highest_filled_state_shares": {"Si": 0.0, "O": 0.94, "Hf": 0.06, "P": 0.0, "Mo": 0.0}, "lowest_empty_state_shares": {"Si": 0.0, "O": 0.41, "Hf": 0.02, "P": 0.0, "Mo": 0.57}, "threshold_shift_V": -1.188, "largest_force_left_eV_per_angstrom": 0.382, "dopants": {"Mo": {"effective_coordination_number": 3.64, "oxygen_bond_angstrom": 1.767, "share_of_its_oxygens_on_Si": 0.18, "share_of_its_oxygens_on_Hf": 0.47}, "P": {"effective_coordination_number": 3.96, "oxygen_bond_angstrom": 1.537, "share_of_its_oxygens_on_Si": 0.19, "share_of_its_oxygens_on_Hf": 0.62}}, "Si_O_Si_bridges": 44, "oxygens_on_one_Si": 8, "O_O_bonds": 0}, "structure_from_the_learned_potentials": {"cell_angstrom": [10.5, 10.5, 31.0], "elements": "Si Si O O Si O Si O Si Si O O O O O O Si O O Si O O Si O O O O O Si O O O O Si O O Si Si O O Si O Si Si O O Si Si O O O O O O Si O O O O O O O Si O O Si O Si Si O O Si O O O O O O Hf O Hf O O O Hf O O O O O O O Hf O O Hf O O O Hf O Hf Hf Hf Hf O Hf O Hf Hf O Hf O O O O O Hf O O Hf Hf O O Hf Hf O O O O O O O O O Hf Hf O O O Hf O Hf Hf O O P O O O Mo O O P O Mo P O O O O O O Mo O Mo P O O O O O O O", "tags": "010100001110000111011110010011111110011000011100010101100011100111101110222111122111211111221222111121221221211221212112212121111211122211211112111111111111111111111111111111", "positions_angstrom": [[4.026, 0.804, 6.232], [8.755, 4.291, 13.383], [7.85, 9.579, 5.386], [7.739, 6.601, 10.267], [6.425, 9.243, 6.143], [7.815, 1.216, 8.599], [9.622, 6.257, 6.061], [5.628, 2.714, 8.879], [6.023, 9.25, 9.98], [2.8, 2.513, 10.67], [1.662, 5.547, 11.617], [0.784, 2.546, 5.541], [5.471, 4.987, 5.592], [0.204, 5.222, 5.36], [9.85, 6.064, 7.68], [5.663, 7.829, 9.274], [6.52, 1.594, 9.577], [1.574, 10.151, 9.761], [6.724, 6.075, 7.653], [6.501, 6.436, 9.195], [10.418, 4.528, 9.91], [3.711, 3.811, 10.376], [0.637, 4.32, 11.377], [9.876, 7.841, 5.714], [8.093, 5.905, 5.551], [5.166, 8.974, 11.397], [2.8, 4.302, 5.48], [1.184, 4.244, 7.553], [7.482, 6.744, 11.88], [5.559, 0.269, 9.701], [1.558, 6.383, 9.136], [2.381, 2.043, 9.195], [8.116, 2.827, 13.244], [4.752, 4.038, 9.162], [5.666, 5.2, 9.764], [3.598, 0.368, 7.765], [8.024, 10.09, 8.509], [2.012, 6.766, 10.645], [7.736, 0.224, 12.66], [4.524, 2.376, 6.076], [1.084, 0.961, 5.844], [5.212, 10.276, 5.759], [9.383, 9.387, 5.955], [8.816, 9.542, 12.811], [10.139, 4.305, 12.597], [3.544, 1.366, 11.52], [1.238, 4.073, 5.942], [2.177, 0.593, 8.554], [4.113, 4.438, 7.733], [2.825, 1.984, 13.946], [6.049, 7.687, 5.745], [3.653, 7.009, 10.702], [2.629, 0.649, 5.363], [7.683, 9.413, 9.967], [7.143, 1.717, 12.596], [6.734, 9.429, 7.746], [9.28, 9.691, 7.561], [1.032, 0.646, 7.432], [6.996, 2.099, 11.019], [1.447, 2.936, 11.433], [1.319, 8.08, 11.219], [10.432, 10.447, 5.262], [4.257, 4.004, 6.175], [9.368, 9.628, 14.357], [7.854, 5.44, 12.704], [0.981, 9.656, 11.22], [9.907, 9.755, 11.601], [0.467, 5.274, 8.573], [2.945, 0.746, 12.93], [8.104, 8.081, 12.52], [1.632, 10.448, 12.451], [6.55, 6.152, 6.058], [5.488, 9.804, 24.926], [7.954, 8.384, 23.583], [2.938, 9.927, 25.039], [9.645, 4.941, 20.278], [8.833, 0.19, 17.6], [0.272, 1.11, 23.078], [0.456, 3.777, 19.466], [10.461, 9.955, 25.082], [9.79, 1.381, 24.729], [9.251, 2.5, 19.709], [6.286, 6.77, 17.863], [7.56, 4.133, 18.306], [9.557, 4.718, 24.596], [7.857, 8.741, 19.416], [1.326, 1.978, 18.352], [3.628, 8.708, 16.076], [10.413, 10.362, 19.874], [3.896, 5.554, 19.053], [3.049, 6.585, 24.967], [7.978, 4.533, 23.412], [5.564, 4.673, 18.139], [0.553, 3.044, 24.876], [8.423, 6.41, 25.057], [6.709, 9.989, 23.356], [0.341, 4.835, 23.05], [3.112, 1.269, 16.752], [3.979, 3.004, 21.564], [3.992, 8.67, 21.296], [5.518, 1.328, 23.12], [5.294, 1.601, 21.0], [4.193, 8.267, 24.477], [1.883, 3.04, 23.35], [0.666, 8.671, 18.931], [2.706, 8.294, 23.063], [1.594, 9.99, 23.433], [8.234, 2.297, 16.108], [4.245, 1.081, 24.73], [1.778, 0.916, 20.184], [0.065, 8.166, 22.899], [9.615, 8.06, 24.634], [0.363, 6.47, 24.938], [5.375, 8.145, 22.841], [2.783, 4.832, 23.122], [5.696, 9.694, 17.432], [5.77, 1.771, 25.738], [4.232, 4.928, 21.19], [2.241, 7.378, 19.033], [8.64, 2.99, 25.438], [6.919, 6.359, 23.539], [8.819, 8.178, 21.34], [8.028, 0.9, 24.008], [2.175, 9.771, 21.303], [4.312, 4.968, 24.631], [7.91, 4.082, 20.39], [3.772, 7.673, 13.056], [5.02, 8.277, 19.611], [3.529, 6.758, 21.486], [3.469, 3.045, 24.8], [5.376, 10.138, 21.586], [5.378, 5.073, 22.914], [7.697, 6.637, 21.654], [5.541, 6.797, 24.913], [2.723, 1.176, 23.208], [1.676, 6.494, 23.368], [4.585, 2.517, 14.701], [1.512, 5.124, 18.071], [6.001, 4.323, 25.418], [1.292, 2.635, 21.019], [4.926, 1.134, 17.94], [6.038, 4.943, 20.211], [8.396, 0.716, 19.893], [6.83, 2.838, 24.498], [6.075, 9.389, 14.872], [10.24, 7.566, 20.189], [1.714, 0.886, 17.266], [0.672, 0.561, 16.246], [9.973, 3.837, 17.454], [4.992, 2.928, 18.856], [6.347, 8.41, 18.458], [9.008, 4.658, 14.937], [8.152, 10.101, 21.594], [2.374, 5.848, 19.081], [5.024, 4.423, 14.188], [4.553, 8.693, 14.666], [4.58, 7.579, 11.801], [5.522, 2.128, 16.336], [4.282, 5.037, 16.471], [6.484, 0.797, 19.282], [6.626, 4.878, 16.101], [7.193, 2.375, 21.207], [5.742, 1.769, 13.36], [9.264, 9.585, 16.309], [5.381, 6.808, 14.946], [8.488, 3.874, 16.581], [5.314, 5.363, 15.377], [7.939, 8.53, 16.475], [1.979, 5.108, 20.399], [10.472, 8.466, 17.074], [3.869, 10.173, 13.705], [5.816, 6.699, 12.011], [3.763, 0.831, 19.715], [1.966, 10.175, 18.254]]}, "structure_after_r2SCAN": {"cell_angstrom": [10.5, 10.5, 31.0], "elements": "Si Si O O Si O Si O Si Si O O O O O O Si O O Si O O Si O O O O O Si O O O O Si O O Si Si O O Si O Si Si O O Si Si O O O O O O Si O O O O O O O Si O O Si O Si Si O O Si O O O O O O Hf O Hf O O O Hf O O O O O O O Hf O O Hf O O O Hf O Hf Hf Hf Hf O Hf O Hf Hf O Hf O O O O O Hf O O Hf Hf O O Hf Hf O O O O O O O O O Hf Hf O O O Hf O Hf Hf O O P O O O Mo O O P O Mo P O O O O O O Mo O Mo P O O O O O O O", "tags": "010100001110000111011110010011111110011000011100010101100011100111101110222111122111211111221222111121221221211221212112212121111211122211211112111111111111111111111111111111", "positions_angstrom": [[4.026, 0.804, 6.232], [8.753, 4.382, 13.4], [7.85, 9.579, 5.386], [7.74, 6.658, 10.253], [6.425, 9.243, 6.143], [7.815, 1.216, 8.599], [9.622, 6.257, 6.061], [5.628, 2.714, 8.879], [6.022, 9.278, 9.98], [2.797, 2.482, 10.659], [1.66, 5.519, 11.607], [0.784, 2.546, 5.541], [5.471, 4.987, 5.592], [0.204, 5.222, 5.36], [9.85, 6.064, 7.68], [5.65, 7.857, 9.266], [6.553, 1.628, 9.593], [1.594, 10.145, 9.762], [6.724, 6.075, 7.653], [6.492, 6.461, 9.198], [10.413, 4.528, 9.904], [3.721, 3.78, 10.382], [0.628, 4.292, 11.373], [9.876, 7.841, 5.714], [8.093, 5.905, 5.551], [5.13, 9.019, 11.37], [2.8, 4.302, 5.48], [1.184, 4.244, 7.553], [7.513, 6.858, 11.874], [5.59, 0.306, 9.72], [1.6, 6.341, 9.109], [2.365, 2.056, 9.168], [8.012, 2.965, 13.319], [4.754, 4.037, 9.169], [5.652, 5.222, 9.758], [3.598, 0.368, 7.765], [8.024, 10.09, 8.509], [1.983, 6.745, 10.633], [7.733, 0.353, 12.706], [4.524, 2.376, 6.076], [1.084, 0.961, 5.844], [5.212, 10.276, 5.759], [9.383, 9.387, 5.955], [8.838, 9.686, 12.847], [10.116, 4.254, 12.579], [3.513, 1.275, 11.439], [1.238, 4.073, 5.942], [2.177, 0.593, 8.554], [4.113, 4.438, 7.733], [2.787, 1.878, 13.855], [6.049, 7.687, 5.745], [3.611, 7.059, 10.72], [2.629, 0.649, 5.363], [7.686, 9.421, 9.966], [7.102, 1.84, 12.594], [6.734, 9.429, 7.746], [9.28, 9.691, 7.561], [1.032, 0.646, 7.432], [7.1, 2.175, 10.989], [1.44, 2.91, 11.41], [1.147, 8.013, 11.109], [10.432, 10.447, 5.262], [4.257, 4.004, 6.175], [9.474, 9.784, 14.358], [7.922, 5.566, 12.688], [0.991, 9.618, 11.214], [9.95, 9.906, 11.641], [0.467, 5.274, 8.573], [3.046, 0.636, 12.892], [8.12, 8.217, 12.497], [1.838, 10.159, 12.46], [6.55, 6.152, 6.058], [5.739, 9.981, 24.894], [8.204, 8.562, 23.551], [3.189, 10.104, 25.007], [9.864, 5.218, 20.258], [9.088, 0.436, 17.618], [0.526, 1.295, 23.047], [0.676, 4.073, 19.458], [10.712, 10.132, 25.05], [10.04, 1.558, 24.697], [9.495, 2.779, 19.692], [6.735, 6.952, 17.798], [7.802, 4.449, 18.332], [9.807, 4.895, 24.564], [8.177, 9.021, 19.409], [1.629, 2.295, 18.336], [3.957, 8.684, 16.118], [10.735, 10.7, 19.831], [4.091, 5.749, 19.155], [3.3, 6.762, 24.934], [8.228, 4.71, 23.38], [5.783, 5.033, 18.156], [0.804, 3.221, 24.843], [8.673, 6.587, 25.025], [6.96, 10.166, 23.324], [0.59, 5.013, 23.03], [3.332, 1.621, 16.623], [4.221, 3.116, 21.449], [4.239, 8.798, 21.235], [5.768, 1.506, 23.088], [5.6, 1.738, 20.994], [4.444, 8.444, 24.445], [2.133, 3.217, 23.318], [1.003, 8.995, 18.964], [2.956, 8.471, 23.031], [1.845, 10.168, 23.4], [8.395, 2.508, 16.268], [4.495, 1.258, 24.698], [2.133, 1.22, 20.16], [0.317, 8.341, 22.869], [9.866, 8.237, 24.602], [0.613, 6.647, 24.906], [5.633, 8.328, 22.816], [3.034, 5.009, 23.09], [5.957, 9.805, 17.468], [6.021, 1.948, 25.706], [4.445, 5.071, 21.228], [2.609, 7.715, 19.232], [8.891, 3.167, 25.406], [7.17, 6.536, 23.507], [9.077, 8.375, 21.322], [8.279, 1.077, 23.976], [2.447, 9.984, 21.206], [4.563, 5.145, 24.599], [8.153, 4.311, 20.439], [3.796, 7.739, 13.071], [5.432, 8.331, 19.666], [3.828, 6.914, 21.559], [3.72, 3.222, 24.768], [5.596, 10.298, 21.534], [5.648, 5.195, 22.898], [7.948, 6.818, 21.606], [5.792, 6.974, 24.881], [2.974, 1.353, 23.176], [1.927, 6.672, 23.336], [4.521, 2.38, 14.743], [1.696, 5.566, 18.16], [6.252, 4.5, 25.385], [1.535, 2.903, 21.006], [5.247, 1.304, 17.822], [6.227, 5.024, 20.228], [8.688, 0.97, 19.887], [7.081, 3.015, 24.466], [6.337, 9.304, 14.84], [10.513, 7.863, 20.141], [1.958, 1.217, 17.221], [0.879, 0.896, 16.245], [10.211, 4.124, 17.427], [5.22, 3.201, 18.29], [6.698, 8.571, 18.457], [9.065, 4.817, 14.924], [8.416, 10.302, 21.572], [2.601, 6.168, 19.207], [4.768, 4.373, 14.495], [4.786, 8.683, 14.652], [4.567, 7.621, 11.799], [5.811, 1.672, 15.984], [4.43, 5.618, 16.632], [6.771, 1.12, 19.228], [6.641, 4.875, 16.085], [7.491, 2.548, 21.226], [5.627, 1.954, 13.171], [9.52, 9.833, 16.333], [5.555, 6.768, 14.709], [8.671, 4.107, 16.638], [5.332, 5.452, 15.428], [8.234, 8.743, 16.564], [2.155, 5.41, 20.494], [10.791, 8.792, 17.102], [4.098, 10.224, 13.739], [5.834, 6.774, 11.961], [4.096, 1.1, 19.625], [2.284, 10.497, 18.172]]}, "run_times": ["melt and quench of 2 cells with the learned potential PET-MAD, 64 runs (174 atoms): 2,265 to 5,448 s each on 4 vCPUs (AMD EPYC, Intel Xeon).", "r²SCAN relaxation, 127 runs (174 atoms): 117 to 1,138 s each on 16 vCPUs (AMD EPYC, Intel Xeon).", "HSE06 single point, 4 runs (174 atoms): 547 to 857 s each on 16 vCPUs (AMD EPYC)."]}